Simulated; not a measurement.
{"formula": "KGa3", "space_group": "I-4m2", "property": "Bader charges", "method": {"name": "r²SCAN, with Bader's analysis of the density", "program": "our DFT code", "known_error": "In our tests on over 100 crystals, our DFT code's and VASP's mean charges of an element differed by 0.01 e in the median, and by about 0.3 e at most, in perchlorates, where our DFT code's match a calculation with all the electrons."}, "notes": ["Sites are numbered by element in the order of the structure's list, and are given only where an element's atoms differ by 0.05 e or more.", "A Bader charge is not an oxidation state: in a salt it's usually smaller, and in an alloy it also counts how the atoms share the space.", "Our own script averages the atoms' charges, and gives any maximum of the density on a bond between two like atoms of a non-metal or metalloid to those atoms."], "caution": "The crystal's structure or ground state is in some doubt; see the notes after the results.", "values": {"mean_charges_e": {"K": 0.76, "Ga": -0.25}, "charges_of_unlike_sites_e": {"Ga1": -0.16, "Ga2": -0.24, "Ga3": -0.3}, "mean_basin_volumes_Å3": {"K": 22.1, "Ga": 24.4}}, "structure": {"cell": {"a": 6.232, "c": 14.716}, "sites": [["K", "2a", 0, 0, 0], ["K", "4f", 0, 0.5, 0.1264], ["Ga", "2b", 0, 0, 0.5], ["Ga", "8i", 0.2058, 0, 0.2219], ["Ga", "8i", 0.3061, 0, 0.3923]], "relaxed_in": "r²SCAN", "starting_structure": "a measured one from the Crystallography Open Database"}, "ground_state": {"method": "r²SCAN", "program": "our DFT code", "energy_above_hull_meV_per_atom": 0, "magnetic_order": "none"}, "notes_on_the_results": {"notes": ["The remaining notes are on the crystal's structure and ground state.", "In r²SCAN, a gap as narrow as this crystal's is often half the real one, or less."]}, "run_times": {"this_property": ["Our DFT code, r²SCAN single point with Bader charges (12 atoms, 147 k-points): 30 s on 4 vCPUs (AMD EPYC)."]}}